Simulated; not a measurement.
{"pair": "Ag–Re", "atomic_numbers": [47, 75], "series": ["Short-range repulsion between Ag and another atom", "Short-range repulsion between Re and another atom"], "about": "The energy of two neutral atoms as they're pushed together, over that of the separate atoms in the same method. It sets how an ion scatters and slows in plasma etching, sputtering and implantation. Each value is that of the lowest electronic state found with the nuclei at rest. A real collision can be too fast to stay in that state, and can eject electrons, and in a solid the neighbours change the last few eV.", "method": "All-electron calculations in PySCF, spin-unrestricted, with scalar relativity (spin-free X2C), Gaussian nuclei, density fitting and no spin–orbit coupling. The basis is Dyall's uncontracted all-electron triple-zeta one, to which we added even-tempered diffuse functions, and d and f functions in its gaps. It has no counterpoise correction. Of the functionals, r²SCAN is the main one, and only ωB97M-V has a term for dispersion.", "search": "At each distance r²SCAN searched the spins and the numbers of filled σ, π, δ and φ orbitals, in the like double-zeta basis, with real orbitals and the symmetry C2v. It moved one electron at a time, tried the neighbouring distances' configurations and orbitals, and tried opposite spins on the two atoms. The other methods ranked up to twelve of its configurations within 2 eV of its lowest, in that basis. Its own lowest few and each of theirs were then run in the triple-zeta basis, where each method gives its lowest. They all start from r²SCAN's orbitals, so they can miss a state that it puts higher or lacks, as where Hartree–Fock would part the two spins further, or slide into another of the same symmetry. No solution's stability was tested, so one may be a saddle point, and too high. For each free atom, up to eight within 2 eV were run in every method. A d-block atom was also run from every high-spin filling of its s and d orbitals, and of their hybrids. Under about 100 eV, Hartree–Fock then made a like search of its own for the pair, and gives the lower of its two results. MP2 and CCSD(T) weren't run on that search's states.", "correlated_methods": "CCSD(T) is unrestricted MP2 in the triple-zeta basis, plus the difference between CCSD(T) and MP2 in the double-zeta one, without its highest empty orbitals. For the pair it's the lowest over the configurations that are lowest in r²SCAN, ωB97M-V or MP2. A run with an amplitude over 0.6 has broken down, and isn't counted, for the pair or for an atom. CCSD(T) also needs the same Hartree–Fock determinant in both bases. So under 100 eV it isn't given where a jump in the difference between their MP2 correlation energies suggests otherwise, as at about 0.2% of points. MP2 and CCSD(T) correlate the outer 18 of the 122 electrons, and are given only at distances where a gap still lies between those and the rest. In MP2 tests of four heavy pairs that freeze shallow shells, that raised the repulsion by up to 4% at 20 to 110 eV, and by up to 16% at a few eV.", "formulas": "ZBL, Kr–C and Molière aren't calculations of this pair. They're the general screened Coulomb formulas that simulators of sputtering and implantation use, with the last two on Firsov's screening length, as in SDTrimSP's manual (Mutzke et al., report IPP 2019-02).", "numerical_checks": "A sample of 89 pairs was searched again, about twice as widely. Atoms with open d shells are the hardest to search, and there is one such atom in 39 of those pairs, and two in 14. Of the sample's 1845 distances, the second search was over 0.05 eV lower at 5 (at worst by 0.08 eV, for Mg–La at 2.2 Å, or 4% of its energy of 2.11 eV), and the first at 4 (at worst by 0.12 eV, for Br–Zr at 2 Å, or 7.1% of its energy of -1.67 eV). At 24 test geometries of 12 pairs, a much finer grid, exact integrals on the same density, and dropping fewer nearly dependent functions each moved r²SCAN's repulsion by at most 0.004 eV, and at most 0.7%.", "lab_check": "This sort of pair hasn't been checked against measurements, which we have only for pairs of noble gases. Pairs of noble gases missed our check against 26 curves of 14 pairs, which were fitted to the scattering of fast beams between 1954 and 1974, and mostly come from one review (Leonas, Sov. Phys. Usp. 15, 266 (1973)). At the middles of those curves, from 0.4 to 78 eV, r²SCAN's closest approach is off by a mean 5.4% (the mark was 5%, the signed mean is +3.7% and the worst 13%), CCSD(T)'s by 5.4% and the ZBL formula's by 9.7%. In its changes between pairs, of a mean 0.61 Å, r²SCAN is off by 21% (the mark was a third), with the right sign in 219 of the 222 over 0.1 Å.", "doubts": ["All the methods lack spin–orbit coupling, which is strong in Re. In rough tests of six pairs with W, Pt, Pb or Bi (smeared r²SCAN without spin, in the double-zeta basis), it raised the repulsion by 8 to 48% at 2 to 5 eV, and moved it by up to 5% near 35 eV, and by at most 0.6% over 200 eV. So the last few eV are probably too low, and the free atom's spin needn't be the real one's."], "free_atoms_in_r²SCAN": {"Ag": {"spin": 1, "highest_filled_level_eV": -4.94}, "Re": {"spin": 5, "highest_filled_level_eV": -4.91}}, "energies_eV": [{"distance_Å": 0.4, "r²SCAN": 7889.4, "LDA": 7869.3, "PBE0": 7884.6, "ωB97M-V": 7889.4, "Hartree–Fock": 7898.2, "MP2": 7896.1, "CCSD(T)": 7896.3, "ZBL": 8631.2, "Kr–C": 7579.3, "Molière": 9145.6}, {"distance_Å": 0.45, "r²SCAN": 5449.5, "LDA": 5434.0, "PBE0": 5445.9, "ωB97M-V": 5449.6, "Hartree–Fock": 5454.4, "ZBL": 6086.9, "Kr–C": 5281.0, "Molière": 6622.3}, {"distance_Å": 0.5, "r²SCAN": 3861.6, "LDA": 3849.0, "PBE0": 3859.2, "ωB97M-V": 3862.3, "Hartree–Fock": 3866.5, "ZBL": 4391.2, "Kr–C": 3763.0, "Molière": 4867.9}, {"distance_Å": 0.6, "r²SCAN": 2092.3, "LDA": 2083.5, "PBE0": 2091.3, "ωB97M-V": 2093.8, "Hartree–Fock": 2097.5, "ZBL": 2409.1, "Kr–C": 2014.8, "Molière": 2716.2}, {"distance_Å": 0.7, "r²SCAN": 1198.0, "LDA": 1190.8, "PBE0": 1197.5, "ωB97M-V": 1199.4, "Hartree–Fock": 1203.9, "ZBL": 1393.4, "Kr–C": 1137.6, "Molière": 1561.9}, {"distance_Å": 0.8, "r²SCAN": 698.3, "LDA": 692.9, "PBE0": 698.1, "ωB97M-V": 699.7, "Hartree–Fock": 703.8, "ZBL": 838.4, "Kr–C": 667.0, "Molière": 917.4}, {"distance_Å": 0.9, "r²SCAN": 415.8, "LDA": 411.7, "PBE0": 415.9, "ωB97M-V": 417.1, "Hartree–Fock": 420.6, "ZBL": 520.7, "Kr–C": 401.8, "Molière": 547.5}, {"distance_Å": 1.0, "r²SCAN": 254.2, "LDA": 250.8, "PBE0": 254.4, "ωB97M-V": 255.3, "Hartree–Fock": 258.5, "MP2": 257.3, "CCSD(T)": 257.5, "ZBL": 332.1, "Kr–C": 246.9, "Molière": 330.8}, {"distance_Å": 1.1, "r²SCAN": 159.0, "LDA": 156.0, "PBE0": 159.2, "ωB97M-V": 160.0, "Hartree–Fock": 163.4, "MP2": 161.2, "CCSD(T)": 161.7, "ZBL": 216.8, "Kr–C": 153.9, "Molière": 201.9}, {"distance_Å": 1.2, "r²SCAN": 101.0, "LDA": 98.07, "PBE0": 101.2, "ωB97M-V": 101.8, "Hartree–Fock": 105.5, "MP2": 102.6, "CCSD(T)": 103.2, "ZBL": 144.5, "Kr–C": 97.08, "Molière": 124.3}, {"distance_Å": 1.3, "r²SCAN": 64.99, "LDA": 62.17, "PBE0": 65.26, "ωB97M-V": 65.8, "Hartree–Fock": 69.9, "MP2": 66.02, "CCSD(T)": 66.81, "ZBL": 98.21, "Kr–C": 61.76, "Molière": 77.03}, {"distance_Å": 1.4, "r²SCAN": 42.27, "LDA": 39.65, "PBE0": 42.69, "ωB97M-V": 43.2, "Hartree–Fock": 47.54, "MP2": 43.08, "CCSD(T)": 43.92, "ZBL": 67.9, "Kr–C": 39.57, "Molière": 48.02}, {"distance_Å": 1.5, "r²SCAN": 27.24, "LDA": 25.35, "PBE0": 28.01, "ωB97M-V": 28.66, "Hartree–Fock": 32.54, "MP2": 28.33, "CCSD(T)": 29.08, "ZBL": 47.68, "Kr–C": 25.5, "Molière": 30.09}, {"distance_Å": 1.6, "r²SCAN": 17.53, "LDA": 15.85, "PBE0": 18.33, "ωB97M-V": 18.98, "Hartree–Fock": 22.65, "MP2": 18.66, "CCSD(T)": 19.25, "ZBL": 33.96, "Kr–C": 16.52, "Molière": 18.94}, {"distance_Å": 1.8, "r²SCAN": 7.032, "LDA": 5.72, "PBE0": 7.689, "ωB97M-V": 8.292, "Hartree–Fock": 10.29, "MP2": 7.82, "CCSD(T)": 8.277, "ZBL": 17.85, "Kr–C": 7.012, "Molière": 7.591}, {"distance_Å": 2.0, "r²SCAN": 1.919, "LDA": 1.045, "PBE0": 2.514, "ωB97M-V": 3.047, "Hartree–Fock": 4.565, "MP2": 2.542, "CCSD(T)": 2.913, "ZBL": 9.75, "Kr–C": 3.015, "Molière": 3.08}, {"distance_Å": 2.2, "r²SCAN": -0.231, "LDA": -0.858, "PBE0": 0.276, "ωB97M-V": 0.722, "Hartree–Fock": 1.848, "MP2": 0.242, "CCSD(T)": 0.552, "ZBL": 5.482, "Kr–C": 1.31, "Molière": 1.262}, {"distance_Å": 2.4, "r²SCAN": -1.036, "LDA": -1.488, "PBE0": -0.621, "ωB97M-V": -0.256, "Hartree–Fock": 0.552, "MP2": -0.673, "CCSD(T)": -0.427, "ZBL": 3.149, "Kr–C": 0.574, "Molière": 0.522}], "closest_approach": {"about": "The turning point of a head-on collision with that energy in the centre-of-mass frame, by interpolating each method's energies.", "values": [{"energy_eV": 1, "distance_Å": {"r²SCAN": 2.065, "LDA": 2.003, "PBE0": 2.114, "ωB97M-V": 2.166, "Hartree–Fock": 2.309, "MP2": 2.113, "CCSD(T)": 2.147, "ZBL": 2.832, "Kr–C": 2.265, "Molière": 2.253}, "formulas'_errors_in_%_of_r²SCAN's_distance": {"ZBL": 37.2, "Kr–C": 9.7, "Molière": 9.1}, "of_the_methods_but_Hartree–Fock": {"spread_in_%_of_r²SCAN's_distance": 7.9, "against_ZBL": "all stop the atoms closer together"}}, {"energy_eV": 3, "distance_Å": {"r²SCAN": 1.941, "LDA": 1.895, "PBE0": 1.972, "ωB97M-V": 2.003, "Hartree–Fock": 2.098, "MP2": 1.974, "CCSD(T)": 1.995, "ZBL": 2.418, "Kr–C": 2.001, "Molière": 2.006}, "formulas'_errors_in_%_of_r²SCAN's_distance": {"ZBL": 24.5, "Kr–C": 3.1, "Molière": 3.3}, "of_the_methods_but_Hartree–Fock": {"spread_in_%_of_r²SCAN's_distance": 5.6, "against_ZBL": "all stop the atoms closer together"}}, {"energy_eV": 10, "distance_Å": {"r²SCAN": 1.727, "LDA": 1.695, "PBE0": 1.742, "ωB97M-V": 1.757, "Hartree–Fock": 1.807, "MP2": 1.746, "CCSD(T)": 1.758, "ZBL": 1.991, "Kr–C": 1.717, "Molière": 1.739}, "formulas'_errors_in_%_of_r²SCAN's_distance": {"ZBL": 15.3, "Kr–C": -0.6, "Molière": 0.7}, "of_the_methods_but_Hartree–Fock": {"spread_in_%_of_r²SCAN's_distance": 3.6, "against_ZBL": "all stop the atoms closer together"}}, {"energy_eV": 30, "distance_Å": {"r²SCAN": 1.478, "LDA": 1.463, "PBE0": 1.484, "ωB97M-V": 1.489, "Hartree–Fock": 1.522, "MP2": 1.486, "CCSD(T)": 1.492, "ZBL": 1.637, "Kr–C": 1.463, "Molière": 1.501}, "formulas'_errors_in_%_of_r²SCAN's_distance": {"ZBL": 10.8, "Kr–C": -1.0, "Molière": 1.5}, "of_the_methods_but_Hartree–Fock": {"spread_in_%_of_r²SCAN's_distance": 2.0, "against_ZBL": "all stop the atoms closer together"}}, {"energy_eV": 100, "distance_Å": {"r²SCAN": 1.202, "LDA": 1.196, "PBE0": 1.203, "ωB97M-V": 1.204, "Hartree–Fock": 1.213, "MP2": 1.206, "CCSD(T)": 1.207, "ZBL": 1.295, "Kr–C": 1.194, "Molière": 1.245}, "formulas'_errors_in_%_of_r²SCAN's_distance": {"ZBL": 7.7, "Kr–C": -0.7, "Molière": 3.6}, "of_the_methods_but_Hartree–Fock": {"spread_in_%_of_r²SCAN's_distance": 0.9, "against_ZBL": "all stop the atoms closer together"}}, {"energy_eV": 300, "distance_Å": {"r²SCAN": 0.966, "LDA": 0.963, "PBE0": 0.966, "ωB97M-V": 0.967, "Hartree–Fock": 0.969, "ZBL": 1.023, "Kr–C": 0.96, "Molière": 1.02}, "formulas'_errors_in_%_of_r²SCAN's_distance": {"ZBL": 6.0, "Kr–C": -0.6, "Molière": 5.6}, "of_the_methods_but_Hartree–Fock": {"spread_in_%_of_r²SCAN's_distance": 0.3, "against_ZBL": "all stop the atoms closer together"}}, {"energy_eV": 1000, "distance_Å": {"r²SCAN": 0.733, "LDA": 0.732, "PBE0": 0.733, "ωB97M-V": 0.733, "Hartree–Fock": 0.734, "ZBL": 0.765, "Kr–C": 0.724, "Molière": 0.784}, "formulas'_errors_in_%_of_r²SCAN's_distance": {"ZBL": 4.3, "Kr–C": -1.3, "Molière": 6.9}, "of_the_methods_but_Hartree–Fock": {"spread_in_%_of_r²SCAN's_distance": 0.2, "against_ZBL": "all stop the atoms closer together"}}, {"energy_eV": 3000, "distance_Å": {"r²SCAN": 0.54, "LDA": 0.539, "PBE0": 0.54, "ωB97M-V": 0.54, "Hartree–Fock": 0.54, "ZBL": 0.562, "Kr–C": 0.535, "Molière": 0.583}, "formulas'_errors_in_%_of_r²SCAN's_distance": {"ZBL": 4.2, "Kr–C": -0.8, "Molière": 8.0}, "of_the_methods_but_Hartree–Fock": {"spread_in_%_of_r²SCAN's_distance": 0.1, "against_ZBL": "all stop the atoms closer together"}}]}, "momentum_transfer_cross_section": {"about": "The classical scattering integral of 1 − cos θ over the impact area, at that energy in the centre-of-mass frame, by our own quadrature. A calculated curve counts only where it's positive, so the pair's attraction is left out. The nuclear stopping is the energy that the moving atom loses to one at rest, integrated over the impact area, and so is that area times half its loss in a head-on collision. It's for the elements' mean masses, and leaves out electronic stopping.", "values": [{"energy_eV": 100, "area_Å²": {"r²SCAN": 5.18, "LDA": 5.1, "PBE0": 5.18, "ωB97M-V": 5.19, "MP2": 5.2, "CCSD(T)": 5.22, "ZBL": 6.05, "Kr–C": 5.05, "Molière": 5.43}, "formulas'_errors_in_%_of_r²SCAN's_area": {"ZBL": 16.9, "Kr–C": -2.4, "Molière": 4.9}, "nuclear_stopping": {"Ag on Re": {"energy_in_the_laboratory_eV": 158, "eV_Å²": {"r²SCAN": 380.0, "ZBL": 444.0}}, "Re on Ag": {"energy_in_the_laboratory_eV": 273, "eV_Å²": {"r²SCAN": 656.0, "ZBL": 766.0}}}}, {"energy_eV": 300, "area_Å²": {"r²SCAN": 3.4, "LDA": 3.38, "PBE0": 3.4, "ωB97M-V": 3.4, "ZBL": 3.84, "Kr–C": 3.35, "Molière": 3.73}, "formulas'_errors_in_%_of_r²SCAN's_area": {"ZBL": 13.0, "Kr–C": -1.4, "Molière": 9.7}, "nuclear_stopping": {"Ag on Re": {"energy_in_the_laboratory_eV": 474, "eV_Å²": {"r²SCAN": 748.0, "ZBL": 845.0}}, "Re on Ag": {"energy_in_the_laboratory_eV": 818, "eV_Å²": {"r²SCAN": 1290.0, "ZBL": 1460.0}}}}, {"energy_eV": 1000, "area_Å²": {"r²SCAN": 2.01, "LDA": 2.0, "PBE0": 2.01, "ωB97M-V": 2.01, "ZBL": 2.21, "Kr–C": 1.97, "Molière": 2.28}, "formulas'_errors_in_%_of_r²SCAN's_area": {"ZBL": 9.7, "Kr–C": -2.0, "Molière": 13.5}, "nuclear_stopping": {"Ag on Re": {"energy_in_the_laboratory_eV": 1579, "eV_Å²": {"r²SCAN": 1470.0, "ZBL": 1620.0}}, "Re on Ag": {"energy_in_the_laboratory_eV": 2726, "eV_Å²": {"r²SCAN": 2550.0, "ZBL": 2790.0}}}}, {"energy_eV": 3000, "area_Å²": {"r²SCAN": 1.14, "LDA": 1.14, "PBE0": 1.14, "ωB97M-V": 1.14, "ZBL": 1.24, "Kr–C": 1.12, "Molière": 1.32}, "formulas'_errors_in_%_of_r²SCAN's_area": {"ZBL": 8.2, "Kr–C": -2.2, "Molière": 15.9}, "nuclear_stopping": {"Ag on Re": {"energy_in_the_laboratory_eV": 4738, "eV_Å²": {"r²SCAN": 2510.0, "ZBL": 2720.0}}, "Re on Ag": {"energy_in_the_laboratory_eV": 8179, "eV_Å²": {"r²SCAN": 4340.0, "ZBL": 4700.0}}}}]}, "electronic_states": {"about": "In r²SCAN. The screening is the energy as a share of the bare nuclei's repulsion. The spin is the excess of electrons with one spin over those with the other, or 2S. Where S² is well over S(S + 1), the determinant mixes several spin states, and its spin needn't be the true ground state's. Other methods' spins are given where their lowest configuration's differs. A dipole is positive if the second atom's end is. The next configuration's energy is over the lowest's, and is given only where one that was run lies within 1 eV. It has to differ in its numbers of σ, π, δ or φ electrons, or of doubly filled orbitals.", "values": [{"distance_Å": 0.4, "screening": 0.0622, "electrons": "43 σ, 50 π, 24 δ, 5 φ", "spin": 4, "S²": 6.01, "highest_filled_level_eV": -4.95, "dipole_D": -1.43, "starts_tried": 18}, {"distance_Å": 0.45, "screening": 0.0483, "electrons": "43 σ, 51 π, 24 δ, 4 φ", "spin": 2, "S²": 2.1, "highest_filled_level_eV": -4.22, "dipole_D": 1.33, "next_configuration_eV": 0.28, "starts_tried": 18}, {"distance_Å": 0.5, "screening": 0.038, "electrons": "43 σ, 51 π, 24 δ, 4 φ", "spin": 2, "S²": 2.02, "highest_filled_level_eV": -3.96, "dipole_D": 1.37, "spin_in_other_methods": {"ωB97M-V": 0}, "next_configuration_eV": 0.22, "starts_tried": 17}, {"distance_Å": 0.6, "screening": 0.0247, "electrons": "44 σ, 50 π, 24 δ, 4 φ", "spin": 4, "S²": 6.01, "highest_filled_level_eV": -4.52, "dipole_D": -0.36, "next_configuration_eV": 0.7, "starts_tried": 24}, {"distance_Å": 0.7, "screening": 0.0165, "electrons": "44 σ, 50 π, 24 δ, 4 φ", "spin": 2, "S²": 2.02, "highest_filled_level_eV": -4.73, "dipole_D": 2.5, "spin_in_other_methods": {"Hartree–Fock": 4}, "next_configuration_eV": 0.28, "starts_tried": 18}, {"distance_Å": 0.8, "screening": 0.011, "electrons": "44 σ, 50 π, 24 δ, 4 φ", "spin": 2, "S²": 2.03, "highest_filled_level_eV": -4.35, "dipole_D": 2.51, "spin_in_other_methods": {"Hartree–Fock": 4}, "next_configuration_eV": 0.59, "starts_tried": 19}, {"distance_Å": 0.9, "screening": 0.00737, "electrons": "44 σ, 50 π, 24 δ, 4 φ", "spin": 2, "S²": 2.02, "highest_filled_level_eV": -4.44, "dipole_D": 2.56, "next_configuration_eV": 0.57, "starts_tried": 18}, {"distance_Å": 1.0, "screening": 0.00501, "electrons": "44 σ, 50 π, 24 δ, 4 φ", "spin": 2, "S²": 2.02, "highest_filled_level_eV": -4.58, "dipole_D": 2.63, "next_configuration_eV": 0.43, "starts_tried": 17}, {"distance_Å": 1.1, "screening": 0.00345, "electrons": "44 σ, 50 π, 24 δ, 4 φ", "spin": 2, "S²": 2.04, "highest_filled_level_eV": -4.41, "dipole_D": 2.57, "next_configuration_eV": 0.07, "starts_tried": 19}, {"distance_Å": 1.2, "screening": 0.00239, "electrons": "45 σ, 49 π, 24 δ, 4 φ", "spin": 2, "S²": 2.01, "highest_filled_level_eV": -4.48, "dipole_D": 0.79, "next_configuration_eV": 0.21, "starts_tried": 20}, {"distance_Å": 1.3, "screening": 0.00166, "electrons": "45 σ, 49 π, 24 δ, 4 φ", "spin": 2, "S²": 2.01, "highest_filled_level_eV": -4.29, "dipole_D": 0.87, "next_configuration_eV": 0.26, "starts_tried": 21}, {"distance_Å": 1.4, "screening": 0.00117, "electrons": "45 σ, 50 π, 23 δ, 4 φ", "spin": 4, "S²": 6.01, "highest_filled_level_eV": -4.56, "dipole_D": 1.59, "spin_in_other_methods": {"LDA": 2, "PBE0": 2, "ωB97M-V": 2, "MP2": 2, "CCSD(T)": 2}, "next_configuration_eV": 0.05, "starts_tried": 22}, {"distance_Å": 1.5, "screening": 0.000805, "electrons": "45 σ, 50 π, 23 δ, 4 φ", "spin": 4, "S²": 6.01, "highest_filled_level_eV": -4.61, "dipole_D": 1.1, "next_configuration_eV": 0.67, "starts_tried": 19}, {"distance_Å": 1.6, "screening": 0.000553, "electrons": "45 σ, 50 π, 23 δ, 4 φ", "spin": 4, "S²": 6.02, "highest_filled_level_eV": -4.22, "dipole_D": 0.76, "next_configuration_eV": 0.84, "starts_tried": 20}, {"distance_Å": 1.8, "screening": 0.000249, "electrons": "46 σ, 50 π, 22 δ, 4 φ", "spin": 6, "S²": 12.03, "highest_filled_level_eV": -3.77, "dipole_D": 0.31, "spin_in_other_methods": {"LDA": 4, "ωB97M-V": 4}, "next_configuration_eV": 0.09, "starts_tried": 23}, {"distance_Å": 2.0, "screening": 7.56e-05, "electrons": "46 σ, 50 π, 22 δ, 4 φ", "spin": 6, "S²": 12.04, "highest_filled_level_eV": -4.03, "dipole_D": 0.73, "spin_in_other_methods": {"LDA": 4}, "next_configuration_eV": 0.33, "starts_tried": 21}, {"distance_Å": 2.2, "screening": -1e-05, "electrons": "46 σ, 50 π, 22 δ, 4 φ", "spin": 6, "S²": 12.03, "highest_filled_level_eV": -4.11, "dipole_D": 1.05, "spin_in_other_methods": {"LDA": 4, "ωB97M-V": 4}, "next_configuration_eV": 0.37, "starts_tried": 21}, {"distance_Å": 2.4, "screening": -4.9e-05, "electrons": "46 σ, 50 π, 22 δ, 4 φ", "spin": 6, "S²": 12.03, "highest_filled_level_eV": -4.13, "dipole_D": 1.3, "spin_in_other_methods": {"LDA": 4, "ωB97M-V": 4}, "next_configuration_eV": 0.35, "starts_tried": 21}]}, "convergence_with_the_basis": [{"distance_Å": 0.5, "r²SCAN_eV": {"double_zeta": 3896.9, "triple_zeta": 3861.6, "quadruple_zeta": 3851.9}, "triple_over_quadruple_in_%": 0.3}, {"distance_Å": 1.0, "r²SCAN_eV": {"double_zeta": 259.9, "triple_zeta": 254.2, "quadruple_zeta": 252.2}, "triple_over_quadruple_in_%": 0.8}, {"distance_Å": 1.5, "r²SCAN_eV": {"double_zeta": 27.96, "triple_zeta": 27.24, "quadruple_zeta": 26.99}, "triple_over_quadruple_in_%": 1.0}, {"distance_Å": 2.0, "r²SCAN_eV": {"double_zeta": 1.976, "triple_zeta": 1.919, "quadruple_zeta": 1.898}, "triple_over_quadruple_in_%": 1.1}], "against_VASP": {"about": "How close VASP's PAW files can come. These are other runs than those above: r²SCAN without spin and with Fermi smearing of 0.3 eV, for the pair and its atoms, so that both codes treat spin and occupations alike. The values are free energies. VASP had its PBE-made files, a cubic box of 11 Å and the stated cutoff. Its error is against PySCF with all electrons, and includes those of its frozen cores, its overlapping spheres, its cutoff and its box, and that of PySCF's basis. The box's reached 3.5% in tests with Cs, at 3 eV. VASP's error is given as a percentage only where the all-electron repulsion is over 3 eV. A null is a run that didn't converge or finish, as VASP's may not where its spheres overlap far.", "values": [{"distance_Å": 1.1, "all_electrons_eV": 155.9, "VASP_eV": {"Ag and Re at 400 eV": 67.78, "Ag_pv and Re_pv at 400 eV": 182.6, "Ag_sv_GW and Re_sv_GW at 900 eV": 173.5}, "error_in_%": {"Ag and Re at 400 eV": -56.5, "Ag_pv and Re_pv at 400 eV": 17.2, "Ag_sv_GW and Re_sv_GW at 900 eV": 11.3}}, {"distance_Å": 1.2, "all_electrons_eV": 97.78, "VASP_eV": {"Ag and Re at 400 eV": 45.05, "Ag_pv and Re_pv at 400 eV": 115.7, "Ag_sv_GW and Re_sv_GW at 900 eV": 106.5}, "error_in_%": {"Ag and Re at 400 eV": -53.9, "Ag_pv and Re_pv at 400 eV": 18.4, "Ag_sv_GW and Re_sv_GW at 900 eV": 8.9}}, {"distance_Å": 1.3, "all_electrons_eV": 61.68, "VASP_eV": {"Ag and Re at 400 eV": 31.05, "Ag_pv and Re_pv at 400 eV": 72.82, "Ag_sv_GW and Re_sv_GW at 900 eV": 65.46}, "error_in_%": {"Ag and Re at 400 eV": -49.7, "Ag_pv and Re_pv at 400 eV": 18.1, "Ag_sv_GW and Re_sv_GW at 900 eV": 6.1}}, {"distance_Å": 1.4, "all_electrons_eV": 38.98, "VASP_eV": {"Ag and Re at 400 eV": 22.25, "Ag_pv and Re_pv at 400 eV": 45.5, "Ag_sv_GW and Re_sv_GW at 900 eV": 40.44}, "error_in_%": {"Ag and Re at 400 eV": -42.9, "Ag_pv and Re_pv at 400 eV": 16.7, "Ag_sv_GW and Re_sv_GW at 900 eV": 3.8}}, {"distance_Å": 1.5, "all_electrons_eV": 24.5, "VASP_eV": {"Ag and Re at 400 eV": 16.05, "Ag_pv and Re_pv at 400 eV": 28.17, "Ag_sv_GW and Re_sv_GW at 900 eV": 25.07}, "error_in_%": {"Ag and Re at 400 eV": -34.5, "Ag_pv and Re_pv at 400 eV": 15.0, "Ag_sv_GW and Re_sv_GW at 900 eV": 2.3}}, {"distance_Å": 1.6, "all_electrons_eV": 15.13, "VASP_eV": {"Ag and Re at 400 eV": 11.08, "Ag_pv and Re_pv at 400 eV": 17.16, "Ag_sv_GW and Re_sv_GW at 900 eV": 15.38}, "error_in_%": {"Ag and Re at 400 eV": -26.7, "Ag_pv and Re_pv at 400 eV": 13.4, "Ag_sv_GW and Re_sv_GW at 900 eV": 1.7}}, {"distance_Å": 1.8, "all_electrons_eV": 4.907, "VASP_eV": {"Ag and Re at 400 eV": 3.979, "Ag_pv and Re_pv at 400 eV": 5.511, "Ag_sv_GW and Re_sv_GW at 900 eV": 4.975}, "error_in_%": {"Ag and Re at 400 eV": -18.9, "Ag_pv and Re_pv at 400 eV": 12.3, "Ag_sv_GW and Re_sv_GW at 900 eV": 1.4}}, {"distance_Å": 2.0, "all_electrons_eV": 0.442, "VASP_eV": {"Ag and Re at 400 eV": 0.22, "Ag_pv and Re_pv at 400 eV": 0.612, "Ag_sv_GW and Re_sv_GW at 900 eV": 0.453}}, {"distance_Å": 2.2, "all_electrons_eV": -1.395, "VASP_eV": {"Ag and Re at 400 eV": -1.446, "Ag_pv and Re_pv at 400 eV": -1.347, "Ag_sv_GW and Re_sv_GW at 900 eV": -1.393}}, {"distance_Å": 2.4, "all_electrons_eV": -1.996, "VASP_eV": {"Ag and Re at 400 eV": -2.01, "Ag_pv and Re_pv at 400 eV": -1.974, "Ag_sv_GW and Re_sv_GW at 900 eV": -1.99}}]}, "run_times": ["a free atom's levels in PySCF, in r²SCAN and then Hartree–Fock, to choose its frozen core, 2 runs (1 atoms): 4 to 19 s each on 16 vCPUs (AMD EPYC).", "all-electron runs of a free atom in PySCF: a search of its configurations in r²SCAN, and then LDA, PBE0, ωB97M-V, Hartree–Fock, MP2 and CCSD(T), 2 runs (1 atoms): 29 to 161 s each on 16 vCPUs (AMD EPYC).", "all-electron runs of the pair at each distance in PySCF: a search of its configurations in r²SCAN, and then LDA, PBE0, ωB97M-V, Hartree–Fock, MP2 and CCSD(T) (2 atoms): 10,413 s on 32 vCPUs (Intel Xeon).", "a search of the pair's configurations, in all-electron Hartree–Fock in PySCF (2 atoms): 5,658 s on 32 vCPUs (AMD EPYC).", "all-electron runs of a free atom in PySCF, from each high-spin filling of its s and d orbitals: r²SCAN, LDA, PBE0, ωB97M-V, Hartree–Fock, MP2 and CCSD(T), 2 runs (1 atoms): 32 to 150 s each on 16 vCPUs (AMD EPYC, Intel Xeon).", "all-electron r²SCAN single points without spin in PySCF, of the pair and its atoms (2 atoms): 246 s on 16 vCPUs (AMD EPYC)."]}